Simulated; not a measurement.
{"formula": "Ba2ScSbO6", "space_group": "Fm-3m", "property": "point defect", "of": {"defect": "K on Ba's site"}, "method": {"name": "DD-RSH-CAM supercell at one k-point, with the atoms held where r²SCAN left them after a search in PBEsol (or, for a state with two separate holes, where PBEsol+U then moved them), and corrected for its size", "program": "VASP 6.6.1, with our DFT code for the band gap and the permittivities, and pydefect 0.10.1 for the correction", "known_error": "Four deep acceptors' levels were 0.4 to 1.2 eV deeper than measured. No level for a second hole on a separate O was checked against measurement."}, "notes": ["Charges from +1 to −1 were calculated, in a supercell of 60 atoms whose images lie 10.1 Å apart. There, at one mean-value k-point, away from Γ, VASP relaxed nine defect structures with PBEsol, and then, with r²SCAN, the best at each charge that the defect held. A relaxation stops, often at its first step in the second functional, once it is predicted to gain under 4 meV more in the first or 8 meV in the second, and that gain is counted. One that runs out of steps may have up to 50 meV left. The size correction (after Kumagai and Oba) uses a static permittivity of 20.", "VASP then ran DD-RSH-CAM on three of the defect's structures and on the perfect cell, with the atoms held. Those are the states that were stable in r²SCAN or might become so, and the hybrid hasn't tested any other charge. The valence-band top is the perfect cell's highest level, moved by r²SCAN's step from its k-point to the true top, and the gap of 6.8 eV is DD-RSH-CAM's by our DFT code. These values leave out spin–orbit coupling, which hardly changes the ground state's gap. DD-RSH-CAM's share of exact exchange falls from 100% at short range to 24% at long range, which is the inverse of the crystal's electronic permittivity, and is half way between at 0.3 Å.", "The remaining notes are on the crystal's structure and ground state.", "The gap in r²SCAN is typically 20 to 30% too narrow, by our tests."], "caution": "Some of these results are doubtful; see the notes after them.", "values": {"host_band_gap_eV": 6.84, "stable_charges": [1, 0, -1], "further_charges_may_be_stable": true, "transition_levels": [{"charges": "+1/0", "above_valence_band_eV": 1.19, "below_conduction_band_eV": 5.65}, {"charges": "0/-1", "above_valence_band_eV": 1.2, "below_conduction_band_eV": 5.64}]}, "structure": {"cell": {"a": 8.221}, "sites": [["Ba", "8c", 0.25, 0.25, 0.25], ["Sc", "4a", 0, 0, 0], ["Sb", "4b", 0.5, 0.5, 0.5], ["O", "24e", 0.257, 0, 0]], "relaxed_in": "r²SCAN", "starting_structure": "a calculated one from the Materials Cloud three-dimensional crystals database, as copied in the data set Massive Atomic Diversity"}, "ground_state": {"method": "r²SCAN", "program": "our DFT code", "energy_above_hull_meV_per_atom": 0, "magnetic_order": "none"}, "notes_on_the_results": {"notes": ["At a charge of +1, DD-RSH-CAM was also run on a state with two holes on separate O atoms and parallel spins, which PBEsol and r²SCAN seldom keep. For its structure, VASP relaxed the state at a charge of 0 in PBEsol with a Hubbard U of 7 eV on O's 2p shell. It then started a second hole on each of two likely O atoms nearby, in turn, and kept the lowest result. The atoms' moves as that hole settled were added to the structure that the hybrid has at 0, and the atoms were held there. No energy here includes the U. With its holes 5.0 Å apart, and both 2.9 Å from the defect, it lies 0.52 eV below the search's own state at a charge of +1, and so is the one that counts. The search's state has no spin, and holds both holes in an O–O bond of 1.58 Å, a peroxide. The search may have missed a peroxide on another pair of O atoms that is lower than either state. That would put the second hole's level further above the valence-band top, and could leave the charge between the two levels unstable. The separate holes were calculated on no other pair of O atoms, nor with opposed spins, so a state with two holes may lie lower than any here. Nor was a third hole started on a further O, which might add a level.", "As the Fermi level rises through the gap, the defect's charge goes from +1 to 0, then −1. (+1/0) lies 1.19 eV above the valence-band top and 5.65 eV below the conduction-band bottom. (0/−1) lies 1.20 eV above the valence-band top and 5.64 eV below the conduction-band bottom.", "Counting from the valence-band top, the study from r²SCAN's energies, in HSE06's gap of 5.3 eV, has (0/−1) at 0.53 eV. That puts (0/−1) 4.81 eV below HSE06's conduction-band bottom. That study's energy at a charge of 0 isn't plain r²SCAN's, whose self-interaction tends to spread a carrier. The trapped hole's energy is taken from its orbital, as calculated in the same structure without that carrier. That study's figures are by VASP.", "At a charge of −1, it has 12 O at 2.95 Å, 4 Sc at 3.52 Å and 4 Sb at 3.55 Å, where Ba had 12 O at 2.91 Å, 4 Sc at 3.56 Å and 4 Sb at 3.56 Å. At a charge of 0, with one unpaired electron and 75% of the atoms' spin on one O, it has 12 O at 2.91 to 2.96 Å, 3 Sc at 3.48 to 3.53 Å and 3 Sb at 3.53 Å, where Ba had 12 O at 2.91 Å, 3 Sc at 3.56 Å and 3 Sb at 3.56 Å. At a charge of +1, with two unpaired electrons and 79% of the atoms' spin on two O, it has 12 O at 2.87 to 3.00 Å, 1 Sc at 3.47 Å and 1 Sb at 3.48 Å, where Ba had 12 O at 2.91 Å, 1 Sc at 3.56 Å and 1 Sb at 3.56 Å.", "At a charge of +1, DD-RSH-CAM leaves a force of 2.2 eV/Å, net of any in the perfect cell, on an atom, so that state might gain up to some tenths of an eV by relaxing. With self-interaction taken out, the study in r²SCAN traps a hole 0.53 eV from the valence-band top, at a charge of 0. Methods can differ by half an eV or more on such a carrier, even on one structure.", "Except in the state with two separate holes, each charge's spin was chosen at a k-point that splits degenerate levels, and in PBEsol unless another came close there, so a higher one may be the true one. Only the nearest neighbours are listed, so longer bonds may be left out.", "The charge 0 is stable by only 0.01 eV, which is within this method's error, so it may not be stable at all. In the study in r²SCAN, the defect traps its first hole 0.26 eV more deeply than the perfect crystal does, and in the hybrid it binds its second 0.01 eV less deeply than its first. So the last hole at a charge of +1 may be bound hardly more deeply, if at all, than one that traps itself in the perfect crystal: it may belong or pass to the host, and that charge may not be stable. In our tests on nine oxides of Zn, Cd or main-group metals, DD-RSH-CAM's gap was always wider than the measured one, by 0.7 eV on average. So this gap may be too wide, and levels may lie nearer one edge or both than is given."]}, "run_times": {"this_property": ["Our DFT code, r²SCAN DFPT permittivity and Born charges with their ground state (10 atoms, 4×4×4 k-mesh, further k-points of its own for the field's response): 12 s on 4 vCPUs (Intel Xeon 6975P-C).", "Our DFT code, RPA@r²SCAN dielectric matrix at one q-point with its ground state (10 atoms, 4 k-points, 1,247 empty bands, 150 eV screening cutoff): 14 s on 16 vCPUs (Intel Xeon).", "Our DFT code, DD-RSH-CAM single point (10 atoms, 4×4×4 k-mesh): 24 s on 16 vCPUs (Intel Xeon).", "Our DFT code, HSE06 single point (10 atoms, 4×4×4 k-mesh): 12 s on 16 vCPUs (Intel Xeon).", "Our DFT code, r²SCAN single point with band energies (10 atoms, 5×5×5 k-mesh, bands at 4 k-points): 8 s on 4 vCPUs (Intel Xeon).", "Our DFT code, r²SCAN DFPT Γ-point phonons, permittivity and Born charges with their ground state (10 atoms, 4×4×4 k-mesh, further k-points of its own for the field's response): 37 s on 4 vCPUs (AMD EPYC).", "pydefect, finite-size charge corrections, 17 runs: 2 to 4 s each on 4 vCPUs, summing to 40 s.", "Its runs, timed or not, include those on the perfect crystal, and the semilocal search for the defect's structures."]}}